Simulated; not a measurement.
{"material": "amorphous SiO₂/largely crystalline HfO₂ with an oxide layer of 75% Zr and 25% Gd", "family": "dipole layers between amorphous silica and largely crystalline hafnia", "design": {"dopant": "Gd", "codopant": "Zr", "share": 75}, "added_cations_1e14_per_cm2": {"Gd": 1.81, "Zr": 5.44}, "method": "Learned potentials made this structure. NEP89 quenched the two films, and PET-MAD relaxed them, and then, with every mass set to 25 u, melted the middle of the stack at 5000 K, held it at 3200 K for 4.5 ps, cooled it to 1400 K in 9 ps and then to 100 K, and relaxed it. r²SCAN in VASP at 420 eV (PAW, Γ point, dipole correction) then relaxed it for up to 12 steps, towards 0.12 eV/Å. Atoms tagged 0 stayed where the potentials put them, and those tagged 2 moved as one body. A threshold shift is the vacuum step of a blank, which is the same stack with a layer of HfO₂, less this stack's. The learned potential is poor for open 4f shells, so it melted Y in place of Gd, and only the DFT relaxation tells the two apart. There Gd is trivalent, with its 4f electrons held in the core, so their levels are left out of the gap. Our DFT code has no PAW file of Eu, Gd or Yb with 4f in the core, so VASP calculated these cells. The undoped ones are our DFT code's.", "check_against_measurements": "This method missed its check: for six elements, differences between mean shifts were 0.32 V off, where 0.25 was allowed and predicting no change gives 0.44. That supports a large change's direction, and not its size. The other quantities are unchecked. Measured with Gd alone, in other stacks: about −0.35 V from a cap of unknown dose, though +0.11 V without the gate's silicon overlayer (Caraveo-Frescas et al., Applied Physics Letters, 2012). No measured shift was compared for Zr.", "limits": "There is no silicon channel, gate metal or fixed charge, and the layer was put at the interface by hand. The potentials have no explicit long-range electrostatics. PET-MAD's energies favour large dipoles more than r²SCAN's do, so it probably exaggerates differences between layers. The slab's free faces can set its gap. The melt's height is fixed by an assumed volume for each oxide, which the added thickness mostly repeats.", "note": "This is one small glass. Its step scatters from glass to glass by 0.6 to 1.2 V, depending on the layer, so only the mean of many is a prediction. A state's shares are of its weight inside VASP's PAW spheres, and another division would give other shares.", "zero_of_the_shifts": "The blank only adds HfO₂ to HfO₂, which should shift nothing, yet its vacuum step lies 0.26 ± 0.05 V from that of the stack with no layer, for an unknown cause. So the zero of these shifts is unsure by about that much, and those from the blank were mostly more negative than the measured ones. This layer's mean shift is negative from the blank and positive from the stack with no layer, so the calculation doesn't show which way it moves a threshold.", "threshold_shift_of_all_cells_V": {"mean": -0.094, "standard_error": 0.072, "cells": 128, "mean_from_the_stack_with_no_layer": 0.171}, "r2SCAN": {"vacuum_step_hafnia_less_silica_eV": -1.324, "slab_gap_eV": 4.304, "highest_filled_state_shares": {"O": 0.87, "Si": 0.0, "Hf": 0.11, "Zr": 0.01, "Gd": 0.0}, "lowest_empty_state_shares": {"O": 0.13, "Si": 0.0, "Hf": 0.39, "Zr": 0.44, "Gd": 0.03}, "threshold_shift_V": 0.44, "largest_force_left_eV_per_angstrom": 0.255, "dopants": {"Gd": {"effective_coordination_number": 5.71, "oxygen_bond_angstrom": 2.301, "share_of_its_oxygens_on_Si": 0.25, "share_of_its_oxygens_on_Hf": 0.75}, "Zr": {"effective_coordination_number": 5.38, "oxygen_bond_angstrom": 2.08, "share_of_its_oxygens_on_Si": 0.23, "share_of_its_oxygens_on_Hf": 0.77}}, "Si_O_Si_bridges": 44, "oxygens_on_one_Si": 8, "O_O_bonds": 0}, "structure_from_the_learned_potentials": {"cell_angstrom": [10.5, 10.5, 29.0], "elements": "O Si O O O O Si O O O Si O O Si O O Si Si Si O O Si O O O Si Si O Si O O O Si O O Si Si O O Si O Si O Si O O O O Si Si O O Si O O Si O O Si O O O O O O O Si O O O Si O O O Hf O O O O O Hf O O Hf O O Hf O O O Hf O O O Hf O O O Hf O Hf O O O O O O O O O O O Hf O O Hf Hf Hf O O Hf O O Hf Hf Hf Hf Hf Hf Hf O O O Hf Hf Hf O O O O O O Hf O Zr O O O O O O O Zr O Zr O Zr O Zr Zr Gd O O O Gd O O", "tags": "01001000101100110111010010110011010010011000100000010010000101110110111111221222111211221221211221211122211212222211212222212122211111112111121211111111111111111111111", "positions_angstrom": [[7.891, 5.193, 6.246], [9.318, 1.8, 10.376], [6.822, 0.282, 7.976], [1.609, 0.13, 7.927], [2.105, 1.194, 10.062], [0.536, 1.276, 5.805], [8.693, 3.921, 6.911], [8.406, 7.182, 7.948], [2.576, 6.819, 11.946], [0.491, 7.145, 7.84], [8.814, 4.685, 10.036], [7.822, 1.696, 9.785], [2.058, 3.404, 5.297], [9.74, 7.282, 8.886], [9.706, 6.054, 9.994], [6.266, 9.859, 12.74], [4.563, 2.6, 8.185], [2.77, 8.228, 11.157], [3.13, 5.315, 11.539], [7.332, 5.06, 10.64], [5.439, 8.671, 7.68], [10.335, 9.417, 11.261], [3.94, 5.146, 5.158], [1.858, 6.798, 5.567], [2.953, 5.257, 9.91], [4.308, 0.776, 5.856], [6.009, 5.962, 10.941], [1.477, 9.201, 11.349], [6.03, 9.64, 8.83], [7.02, 7.79, 5.774], [7.027, 5.007, 16.253], [4.719, 10.489, 9.614], [7.302, 1.797, 8.242], [9.855, 8.614, 9.882], [4.41, 7.724, 5.412], [0.564, 7.515, 6.244], [7.024, 6.345, 15.296], [9.622, 7.086, 5.616], [4.414, 2.258, 5.108], [3.732, 1.112, 10.303], [9.824, 0.511, 11.247], [1.221, 1.483, 8.729], [6.127, 2.892, 8.283], [3.434, 6.524, 5.894], [4.804, 5.226, 11.785], [3.928, 3.719, 7.231], [5.436, 10.142, 5.499], [4.317, 1.161, 7.448], [8.194, 6.815, 6.367], [3.628, 3.622, 5.642], [8.135, 2.38, 6.958], [9.42, 3.384, 10.876], [0.884, 2.815, 6.226], [3.536, 6.479, 7.504], [10.175, 1.637, 9.025], [1.424, 10.497, 6.305], [8.848, 4.271, 8.471], [2.868, 0.084, 5.568], [5.616, 8.594, 6.063], [3.22, 8.46, 20.092], [0.703, 9.109, 5.986], [8.383, 7.151, 14.93], [2.681, 4.397, 12.744], [6.645, 9.021, 10.166], [10.112, 3.799, 6.137], [4.086, 2.583, 9.698], [3.69, 6.483, 9.082], [1.507, 2.741, 7.742], [5.27, 6.406, 9.545], [2.874, 8.882, 16.841], [5.85, 8.777, 11.617], [2.989, 7.862, 9.586], [4.669, 0.812, 18.233], [6.587, 8.484, 20.053], [10.135, 0.537, 22.363], [8.388, 9.92, 22.076], [4.945, 8.762, 18.195], [6.636, 9.598, 23.888], [8.386, 7.197, 21.884], [8.383, 1.947, 21.876], [5.2, 1.654, 16.395], [3.215, 3.27, 19.816], [8.122, 0.882, 18.173], [4.884, 8.451, 23.465], [10.173, 6.365, 20.136], [10.095, 0.745, 20.158], [1.384, 8.453, 23.468], [1.384, 4.674, 22.078], [1.703, 0.74, 18.185], [4.884, 9.922, 22.073], [8.384, 3.198, 23.462], [8.335, 3.496, 17.96], [8.385, 4.672, 22.076], [3.138, 5.939, 20.132], [8.268, 7.327, 19.794], [3.136, 1.906, 23.832], [3.139, 7.157, 23.841], [6.437, 5.485, 13.998], [6.635, 5.786, 22.367], [4.957, 5.965, 18.237], [2.209, 7.125, 16.099], [1.002, 8.935, 18.888], [4.882, 4.673, 22.077], [6.631, 7.158, 23.836], [6.634, 1.906, 23.83], [10.115, 3.428, 20.052], [4.204, 8.812, 11.663], [4.881, 7.198, 21.881], [4.989, 2.958, 14.711], [4.882, 1.947, 21.876], [10.131, 1.905, 23.835], [1.384, 9.922, 22.076], [3.134, 0.537, 22.361], [1.381, 7.2, 21.886], [1.491, 3.726, 18.144], [8.468, 2.247, 19.699], [8.386, 8.45, 23.467], [6.681, 4.773, 18.32], [3.133, 9.599, 23.888], [1.381, 1.95, 21.878], [4.883, 3.198, 23.462], [10.136, 9.597, 23.892], [10.132, 7.155, 23.844], [1.345, 2.242, 19.581], [10.134, 5.788, 22.37], [8.963, 1.911, 16.437], [1.383, 3.2, 23.464], [6.636, 0.535, 22.36], [3.133, 5.788, 22.369], [6.706, 9.942, 18.601], [3.709, 7.408, 14.833], [6.623, 3.297, 19.811], [6.561, 0.744, 20.199], [3.082, 9.909, 18.712], [4.924, 7.313, 19.752], [4.879, 2.163, 19.776], [6.634, 4.346, 23.89], [6.635, 5.975, 20.204], [3.987, 1.189, 11.886], [3.0, 5.194, 16.157], [3.162, 0.764, 20.287], [10.134, 4.345, 23.892], [1.54, 7.273, 19.816], [3.132, 4.346, 23.892], [9.546, 8.714, 14.664], [6.373, 7.257, 11.857], [6.88, 2.297, 12.938], [1.592, 6.354, 17.992], [4.931, 3.34, 17.763], [7.025, 2.12, 15.931], [9.744, 8.923, 12.702], [10.266, 1.955, 17.908], [7.199, 3.546, 14.42], [8.273, 6.106, 18.257], [3.23, 4.705, 18.23], [6.094, 7.471, 15.926], [4.777, 8.911, 15.972], [0.589, 7.734, 15.204], [10.192, 10.353, 18.262], [5.337, 1.105, 13.248], [4.123, 5.038, 14.261], [8.625, 8.941, 18.61], [9.585, 10.404, 16.006], [6.264, 10.249, 16.593], [10.122, 4.81, 18.354], [4.435, 0.331, 14.992], [9.098, 3.241, 14.985]]}, "structure_after_r2SCAN": {"cell_angstrom": [10.5, 10.5, 29.0], "elements": "O Si O O O O Si O O O Si O O Si O O Si Si Si O O Si O O O Si Si O Si O O O Si O O Si Si O O Si O Si O Si O O O O Si Si O O Si O O Si O O Si O O O O O O O Si O O O Si O O O Hf O O O O O Hf O O Hf O O Hf O O O Hf O O O Hf O O O Hf O Hf O O O O O O O O O O O Hf O O Hf Hf Hf O O Hf O O Hf Hf Hf Hf Hf Hf Hf O O O Hf Hf Hf O O O O O O Hf O Zr O O O O O O O Zr O Zr O Zr O Zr Zr Gd O O O Gd O O", "tags": "01001000101100110111010010110011010010011000100000010010000101110110111111221222111211221221211221211122211212222211212222212122211111112111121211111111111111111111111", "positions_angstrom": [[7.891, 5.193, 6.246], [9.327, 1.737, 10.408], [6.822, 0.282, 7.976], [1.609, 0.13, 7.927], [2.125, 1.201, 10.054], [0.536, 1.276, 5.805], [8.693, 3.921, 6.911], [8.406, 7.182, 7.948], [2.625, 6.798, 11.941], [0.491, 7.145, 7.84], [8.861, 4.631, 10.035], [7.843, 1.675, 9.776], [2.058, 3.404, 5.297], [9.74, 7.282, 8.886], [9.689, 6.046, 10.002], [6.555, 9.496, 12.72], [4.563, 2.6, 8.185], [2.884, 8.198, 11.158], [3.14, 5.284, 11.545], [7.343, 4.863, 10.565], [5.439, 8.671, 7.68], [10.45, 9.364, 11.225], [3.94, 5.146, 5.158], [1.858, 6.798, 5.567], [2.936, 5.243, 9.911], [4.308, 0.776, 5.856], [6.05, 5.77, 10.846], [1.61, 9.206, 11.304], [6.03, 9.64, 8.83], [7.02, 7.79, 5.774], [7.402, 4.283, 15.93], [4.753, 10.481, 9.631], [7.302, 1.797, 8.242], [9.925, 8.614, 9.844], [4.41, 7.724, 5.412], [0.564, 7.515, 6.244], [7.478, 5.631, 14.97], [9.622, 7.086, 5.616], [4.414, 2.258, 5.108], [3.747, 1.106, 10.311], [9.866, 0.432, 11.256], [1.221, 1.483, 8.729], [6.127, 2.892, 8.283], [3.434, 6.524, 5.894], [4.828, 5.094, 11.703], [3.928, 3.719, 7.231], [5.436, 10.142, 5.499], [4.317, 1.161, 7.448], [8.194, 6.815, 6.367], [3.628, 3.622, 5.642], [8.135, 2.38, 6.958], [9.472, 3.334, 10.889], [0.884, 2.815, 6.226], [3.536, 6.479, 7.504], [10.182, 1.607, 9.047], [1.424, 10.497, 6.305], [8.848, 4.271, 8.471], [2.868, 0.084, 5.568], [5.616, 8.594, 6.063], [3.7, 7.635, 19.752], [0.703, 9.109, 5.986], [8.902, 6.336, 14.665], [2.72, 4.283, 12.692], [6.674, 8.914, 10.095], [10.112, 3.799, 6.137], [4.104, 2.578, 9.706], [3.721, 6.424, 9.071], [1.507, 2.741, 7.742], [5.308, 6.251, 9.471], [3.323, 8.107, 16.549], [6.0, 8.55, 11.56], [3.126, 7.842, 9.595], [5.128, 0.024, 17.94], [7.072, 7.653, 19.703], [10.617, -0.313, 22.012], [8.87, 9.071, 21.725], [5.414, 7.988, 17.878], [7.118, 8.749, 23.537], [8.868, 6.347, 21.533], [8.865, 1.098, 21.526], [5.692, 0.897, 16.162], [3.702, 2.453, 19.515], [8.581, 0.094, 17.874], [5.366, 7.601, 23.114], [10.646, 5.552, 19.792], [10.568, -0.055, 19.838], [1.866, 7.603, 23.118], [1.866, 3.824, 21.728], [2.17, -0.049, 17.878], [5.366, 9.072, 21.722], [8.866, 2.348, 23.112], [8.782, 2.695, 17.608], [8.867, 3.822, 21.725], [3.6, 5.131, 19.795], [8.751, 6.506, 19.453], [3.618, 1.056, 23.481], [3.621, 6.307, 23.49], [6.912, 4.798, 13.649], [7.117, 4.936, 22.016], [5.452, 5.182, 17.919], [2.644, 6.389, 15.798], [1.478, 8.15, 18.597], [5.364, 3.824, 21.726], [7.113, 6.308, 23.485], [7.116, 1.056, 23.479], [10.602, 2.631, 19.717], [4.354, 8.72, 11.685], [5.363, 6.348, 21.53], [5.401, 2.276, 14.532], [5.364, 1.098, 21.525], [10.613, 1.055, 23.484], [1.866, 9.073, 21.725], [3.616, -0.313, 22.01], [1.863, 6.35, 21.535], [2.005, 2.899, 17.82], [8.963, 1.448, 19.378], [8.868, 7.6, 23.116], [7.149, 3.97, 18.008], [3.615, 8.749, 23.538], [1.863, 1.1, 21.528], [5.365, 2.348, 23.111], [10.618, 8.747, 23.541], [10.614, 6.305, 23.494], [1.832, 1.441, 19.256], [10.616, 4.938, 22.019], [9.405, 1.15, 16.142], [1.865, 2.351, 23.114], [7.118, -0.315, 22.01], [3.615, 4.939, 22.018], [7.199, 9.131, 18.284], [4.167, 6.664, 14.571], [7.12, 2.473, 19.496], [7.018, -0.097, 19.873], [3.552, 9.114, 18.411], [5.407, 6.518, 19.419], [5.365, 1.358, 19.471], [7.116, 3.497, 23.539], [7.123, 5.153, 19.87], [4.037, 1.123, 11.889], [3.474, 4.474, 15.915], [3.641, -0.058, 19.964], [10.616, 3.496, 23.541], [2.006, 6.478, 19.489], [3.614, 3.497, 23.541], [9.948, 8.013, 14.474], [6.492, 7.031, 11.761], [7.129, 1.806, 12.608], [2.028, 5.58, 17.672], [5.436, 2.562, 17.494], [7.495, 1.343, 15.553], [9.941, 8.682, 12.609], [10.717, 1.178, 17.619], [7.7, 2.872, 14.151], [8.725, 5.309, 17.911], [3.71, 3.927, 17.938], [6.593, 6.818, 15.547], [5.212, 8.213, 15.658], [1.064, 7.082, 14.894], [10.671, 9.567, 17.944], [5.523, 0.709, 13.074], [4.531, 4.353, 14.003], [9.108, 8.138, 18.297], [10.046, 9.636, 15.786], [6.737, 9.509, 16.299], [10.614, 4.002, 17.982], [4.786, -0.315, 14.817], [9.589, 2.513, 14.727]]}, "run_times": ["melt and quench of 2 cells with the learned potential PET-MAD, 64 runs (167 atoms): 2,199 to 8,080 s each on 4 vCPUs (AMD EPYC, Intel Xeon).", "r²SCAN relaxation in VASP, 128 runs (167 atoms): 835 to 5,429 s each on 16 vCPUs (AMD EPYC, Intel Xeon).", "HSE06 single point in VASP, 4 runs (167 atoms): 1,705 to 3,071 s each on 16 vCPUs (AMD EPYC, Intel Xeon)."]}